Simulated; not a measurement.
{"material": "amorphous SiO₂/largely crystalline HfO₂ with an oxide layer of 50% In and 50% Sr", "family": "dipole layers between amorphous silica and largely crystalline hafnia", "design": {"dopant": "Sr", "codopant": "In", "share": 50}, "added_cations_1e14_per_cm2": {"In": 3.63, "Sr": 3.63}, "method": "Learned potentials made this structure. NEP89 quenched the two films, and PET-MAD relaxed them, and then, with every mass set to 25 u, melted the middle of the stack at 5000 K, held it at 3200 K for 4.5 ps, cooled it to 1400 K in 9 ps and then to 100 K, and relaxed it. r²SCAN at 500 eV (PAW, Γ point, dipole correction) then relaxed it for up to 12 steps, towards 0.12 eV/Å. Atoms tagged 0 stayed where the potentials put them, and those tagged 2 moved as one body. The undoped stacks' and crystalline oxides' values were calculated beforehand in the DFT code, with the same PAW files. A threshold shift is the vacuum step of a blank, which is the same stack with a layer of HfO₂, less this stack's.", "check_against_measurements": "This method missed its check: for six elements, differences between mean shifts were 0.32 V off, where 0.25 was allowed and predicting no change gives 0.44. That supports a large change's direction, and not its size. The other quantities are unchecked. No measured shift was compared for In. Measured with Sr alone, in other stacks: the most negative of five caps of unknown dose (Kirsch et al., Applied Physics Letters, 2008), whose shifts were 0.25 to 0.6 V in size (Sivasubramani et al., VLSI Symposium 2007).", "limits": "There is no silicon channel, gate metal or fixed charge, and the layer was put at the interface by hand. The potentials have no explicit long-range electrostatics. PET-MAD's energies favour large dipoles more than r²SCAN's do, so it probably exaggerates differences between layers. The slab's free faces can set its gap. The melt's height is fixed by an assumed volume for each oxide, which the added thickness mostly repeats.", "note": "This is one small glass. Its step scatters from glass to glass by 0.6 to 1.2 V, depending on the layer, so only the mean of many is a prediction. A state's shares are as the DFT code divides it among the atoms, and another division would give other shares.", "zero_of_the_shifts": "The blank only adds HfO₂ to HfO₂, which should shift nothing, yet its vacuum step lies 0.26 ± 0.05 V from that of the stack with no layer, for an unknown cause. So the zero of these shifts is unsure by about that much, and those from the blank were mostly more negative than the measured ones.", "threshold_shift_of_all_cells_V": {"mean": -0.814, "standard_error": 0.07, "cells": 127, "mean_from_the_stack_with_no_layer": -0.549}, "r2SCAN": {"vacuum_step_hafnia_less_silica_eV": -0.947, "slab_gap_eV": 3.111, "highest_filled_state_shares": {"Si": 0.02, "O": 0.94, "Hf": 0.03, "In": 0.0, "Sr": 0.01}, "lowest_empty_state_shares": {"Si": 0.03, "O": 0.57, "Hf": 0.03, "In": 0.33, "Sr": 0.04}, "threshold_shift_V": -0.986, "largest_force_left_eV_per_angstrom": 0.099, "dopants": {"In": {"effective_coordination_number": 4.59, "oxygen_bond_angstrom": 2.097, "share_of_its_oxygens_on_Si": 0.43, "share_of_its_oxygens_on_Hf": 0.43}, "Sr": {"effective_coordination_number": 4.74, "oxygen_bond_angstrom": 2.498, "share_of_its_oxygens_on_Si": 0.59, "share_of_its_oxygens_on_Hf": 0.41}}, "Si_O_Si_bridges": 43, "oxygens_on_one_Si": 10, "O_O_bonds": 0}, "structure_from_the_learned_potentials": {"cell_angstrom": [10.5, 10.5, 29.0], "elements": "Si O O O O Si Si O O O Si O Si O O Si Si O Si Si O O O O O O O Si O O Si O O O O O O O Si O Si Si O O Si O Si O O O O Si O O O O Si O O O Si O O Si O O Si O O Si Si Si O Hf Hf O O O O O O O O Hf O Hf O O O O O Hf O Hf O Hf O O O O O Hf Hf O O Hf Hf O O O O O Hf Hf O O O O Hf Hf O O O O Hf Hf O O O O Hf Hf O O Hf Hf O Hf Hf O O O Hf O In In In O O Sr O O O O O Sr O In O Sr O Sr", "tags": "000001011011011100101010101100101100001101100101011011011110000110100100221222121111112221212121122121112212111222111122122112111222222112212211111111111111111111", "positions_angstrom": [[2.89, 8.423, 5.813], [7.888, 6.806, 6.161], [8.286, 2.009, 7.139], [9.665, 8.575, 5.665], [4.387, 8.602, 5.237], [9.003, 8.049, 14.826], [6.776, 9.222, 8.694], [4.302, 3.974, 9.385], [1.892, 1.868, 14.088], [8.072, 8.752, 7.83], [7.005, 1.089, 10.78], [10.413, 6.164, 10.49], [1.938, 3.24, 6.88], [5.862, 2.254, 10.583], [7.628, 7.371, 11.91], [9.379, 5.094, 9.835], [1.843, 8.073, 8.354], [3.144, 2.26, 6.4], [7.304, 5.749, 12.004], [1.388, 6.0, 6.354], [5.189, 8.655, 12.269], [4.971, 0.527, 5.647], [7.677, 8.715, 14.35], [1.742, 9.541, 5.455], [10.043, 3.608, 9.836], [8.966, 5.626, 8.349], [7.023, 0.061, 9.538], [1.055, 8.888, 15.82], [0.643, 9.047, 7.813], [0.4, 2.81, 6.576], [9.948, 1.983, 10.102], [2.182, 4.626, 6.117], [2.453, 5.499, 10.331], [8.087, 5.012, 10.8], [7.006, 9.18, 5.402], [5.868, 2.868, 6.092], [1.496, 6.551, 7.886], [10.315, 5.756, 6.057], [0.758, 6.422, 13.936], [6.522, 0.406, 12.17], [8.16, 8.385, 6.236], [5.062, 10.291, 12.656], [9.726, 6.94, 13.819], [10.125, 0.452, 6.185], [8.85, 5.644, 6.726], [2.715, 3.141, 11.186], [0.329, 9.528, 6.275], [1.852, 7.978, 9.989], [4.987, 1.571, 8.151], [4.817, 10.421, 14.25], [1.549, 6.804, 12.491], [9.874, 1.693, 7.157], [8.444, 1.771, 10.709], [3.839, 0.394, 11.828], [2.157, 7.042, 5.377], [5.669, 6.119, 11.495], [6.132, 7.712, 11.328], [0.372, 1.302, 11.187], [0.888, 4.874, 14.294], [5.635, 9.435, 7.567], [4.702, 1.822, 6.559], [6.578, 3.609, 8.453], [3.113, 8.473, 7.43], [1.417, 6.624, 10.852], [8.82, 7.208, 16.231], [1.97, 3.516, 8.464], [2.739, 3.987, 9.827], [10.328, 1.296, 8.641], [8.047, 4.34, 6.262], [5.38, 2.818, 9.148], [7.188, 3.207, 6.983], [5.518, 9.542, 5.954], [3.586, 2.126, 21.935], [0.085, 0.656, 23.328], [1.928, 7.402, 18.498], [7.081, 2.126, 21.94], [5.33, 4.613, 23.705], [5.336, 7.054, 23.756], [5.387, 8.797, 20.066], [5.337, 9.863, 23.701], [1.897, 6.012, 19.979], [8.745, 6.002, 19.838], [9.061, 8.744, 19.86], [3.612, 10.142, 19.601], [2.357, 9.735, 15.449], [0.055, 4.962, 19.674], [0.082, 4.654, 21.748], [0.08, 7.377, 21.943], [0.09, 9.905, 21.744], [7.134, 1.039, 17.908], [1.838, 9.86, 23.699], [5.366, 7.564, 18.227], [3.582, 4.654, 21.749], [3.619, 4.914, 19.697], [0.083, 2.128, 21.942], [7.024, 4.852, 19.607], [1.702, 8.731, 20.056], [3.583, 7.375, 21.945], [8.831, 4.613, 23.703], [9.106, 2.903, 16.117], [7.087, 7.373, 21.937], [1.795, 2.271, 18.476], [8.722, 7.355, 18.275], [0.128, 3.597, 18.237], [1.837, 1.802, 23.751], [3.586, 0.656, 23.326], [5.378, 2.236, 18.24], [8.829, 7.058, 23.763], [7.046, 6.202, 17.98], [5.282, 6.037, 19.759], [8.77, 3.486, 20.008], [3.589, 9.9, 21.744], [7.084, 5.907, 23.332], [8.832, 3.243, 22.23], [5.384, 3.473, 20.07], [2.048, 2.835, 16.44], [0.111, 6.45, 18.229], [0.122, 1.068, 18.018], [7.082, 0.658, 23.331], [8.833, 8.493, 22.228], [8.862, 0.803, 19.783], [1.831, 4.61, 23.704], [8.837, 9.866, 23.696], [3.432, 6.091, 17.818], [8.897, 2.327, 18.215], [1.832, 8.491, 22.227], [3.569, 8.658, 18.268], [0.788, 8.833, 17.445], [3.657, 3.522, 18.253], [5.331, 1.806, 23.758], [5.332, 3.245, 22.23], [5.336, 8.491, 22.229], [1.827, 7.052, 23.757], [7.084, 9.903, 21.747], [0.078, 5.906, 23.333], [7.114, 10.205, 19.598], [1.857, 3.496, 20.122], [1.834, 3.244, 22.228], [3.58, 5.905, 23.335], [4.911, 2.414, 16.158], [8.831, 1.806, 23.757], [7.084, 4.651, 21.749], [0.104, 10.198, 19.584], [7.029, 3.572, 17.992], [3.589, 4.33, 16.291], [3.295, 1.092, 15.59], [0.418, 3.045, 15.168], [10.153, 9.232, 15.095], [1.858, 0.762, 19.899], [4.674, 4.138, 12.628], [5.342, 0.79, 19.708], [1.481, 7.361, 15.14], [6.203, 8.156, 9.782], [7.122, 4.872, 13.303], [3.502, 0.954, 17.923], [7.472, 4.923, 15.751], [4.284, 5.256, 14.688], [2.112, 1.402, 12.118], [7.134, 8.81, 18.143], [3.982, 7.756, 14.546], [5.362, 7.943, 16.336], [6.634, 10.015, 15.899]]}, "structure_after_r2SCAN": {"cell_angstrom": [10.5, 10.5, 29.0], "elements": "Si O O O O Si Si O O O Si O Si O O Si Si O Si Si O O O O O O O Si O O Si O O O O O O O Si O Si Si O O Si O Si O O O O Si O O O O Si O O O Si O O Si O O Si O O Si Si Si O Hf Hf O O O O O O O O Hf O Hf O O O O O Hf O Hf O Hf O O O O O Hf Hf O O Hf Hf O O O O O Hf Hf O O O O Hf Hf O O O O Hf Hf O O O O Hf Hf O O Hf Hf O Hf Hf O O O Hf O In In In O O Sr O O O O O Sr O In O Sr O Sr", "tags": "000001011011011100101010101100101100001101100101011011011110000110100100221222121111112221212121122121112212111222111122122112111222222112212211111111111111111111", "positions_angstrom": [[2.89, 8.423, 5.813], [7.888, 6.806, 6.161], [8.286, 2.009, 7.139], [9.665, 8.575, 5.665], [4.387, 8.602, 5.237], [9.204, 8.209, 14.484], [6.776, 9.222, 8.694], [4.326, 3.98, 9.347], [2.147, 1.784, 13.782], [8.072, 8.752, 7.83], [7.044, 1.089, 10.721], [10.474, 6.149, 10.473], [1.938, 3.24, 6.88], [5.88, 2.247, 10.569], [7.654, 7.274, 11.84], [9.443, 5.084, 9.809], [1.843, 8.073, 8.354], [3.144, 2.26, 6.4], [7.33, 5.661, 11.917], [1.388, 6.0, 6.354], [5.229, 8.536, 12.188], [4.971, 0.527, 5.647], [7.932, 8.934, 13.968], [1.742, 9.541, 5.455], [10.115, 3.606, 9.801], [8.966, 5.626, 8.349], [7.063, 0.091, 9.464], [1.175, 8.917, 15.626], [0.643, 9.047, 7.813], [0.4, 2.81, 6.576], [9.966, 1.995, 10.09], [2.182, 4.626, 6.117], [2.507, 5.49, 10.275], [8.153, 4.929, 10.753], [7.006, 9.18, 5.402], [5.868, 2.868, 6.092], [1.496, 6.551, 7.886], [10.315, 5.756, 6.057], [0.833, 6.431, 13.806], [6.569, 0.326, 12.059], [8.16, 8.385, 6.236], [5.111, 10.18, 12.458], [9.899, 7.107, 13.474], [10.125, 0.452, 6.185], [8.85, 5.644, 6.726], [2.747, 3.078, 11.102], [0.329, 9.528, 6.275], [1.888, 7.985, 9.979], [4.987, 1.571, 8.151], [4.862, 10.363, 14.034], [1.724, 6.766, 12.426], [9.874, 1.693, 7.157], [8.457, 1.815, 10.686], [3.923, 0.211, 11.534], [2.157, 7.042, 5.377], [5.718, 6.005, 11.365], [6.168, 7.601, 11.253], [0.364, 1.3, 11.188], [0.672, 4.892, 14.182], [5.635, 9.435, 7.567], [4.702, 1.822, 6.559], [6.578, 3.609, 8.453], [3.113, 8.473, 7.43], [1.486, 6.609, 10.814], [9.084, 7.319, 15.859], [1.97, 3.516, 8.464], [2.769, 3.98, 9.791], [10.328, 1.296, 8.641], [8.047, 4.34, 6.262], [5.388, 2.813, 9.137], [7.188, 3.207, 6.983], [5.518, 9.542, 5.954], [3.955, 2.042, 21.507], [0.454, 0.571, 22.9], [2.25, 7.307, 18.088], [7.45, 2.041, 21.511], [5.699, 4.529, 23.277], [5.705, 6.97, 23.328], [5.727, 8.727, 19.632], [5.706, 9.778, 23.273], [2.25, 5.958, 19.56], [9.118, 5.94, 19.444], [9.38, 8.669, 19.504], [3.962, 10.044, 19.176], [2.52, 9.696, 15.315], [0.397, 4.878, 19.258], [0.451, 4.569, 21.32], [0.449, 7.293, 21.514], [0.46, 9.82, 21.316], [7.46, 0.986, 17.51], [2.207, 9.776, 23.271], [5.744, 7.485, 17.811], [3.952, 4.57, 21.321], [3.975, 4.852, 19.293], [0.452, 2.044, 21.514], [7.402, 4.792, 19.193], [2.088, 8.643, 19.64], [3.952, 7.29, 21.517], [9.2, 4.529, 23.275], [9.4, 2.721, 15.753], [7.457, 7.289, 21.508], [2.128, 2.202, 18.097], [9.101, 7.338, 17.912], [0.464, 3.525, 17.816], [2.206, 1.717, 23.323], [3.955, 0.571, 22.898], [5.739, 2.198, 17.845], [9.198, 6.973, 23.334], [7.448, 6.157, 17.59], [5.64, 5.962, 19.322], [9.132, 3.412, 19.593], [3.958, 9.815, 21.316], [7.453, 5.823, 22.904], [9.201, 3.159, 21.802], [5.756, 3.406, 19.642], [2.35, 2.783, 16.087], [0.451, 6.343, 17.786], [0.486, 1.003, 17.597], [7.451, 0.573, 22.902], [9.202, 8.409, 21.799], [9.222, 0.706, 19.339], [2.2, 4.525, 23.276], [9.206, 9.782, 23.267], [3.757, 6.006, 17.4], [9.238, 2.22, 17.814], [2.202, 8.406, 21.799], [3.898, 8.568, 17.822], [0.866, 8.818, 17.26], [3.991, 3.438, 17.883], [5.7, 1.722, 23.33], [5.702, 3.161, 21.802], [5.705, 8.407, 21.8], [2.196, 6.968, 23.329], [7.453, 9.819, 21.319], [0.448, 5.821, 22.905], [7.454, 10.143, 19.197], [2.198, 3.441, 19.706], [2.203, 3.159, 21.8], [3.95, 5.821, 22.907], [5.2, 2.434, 15.756], [9.2, 1.722, 23.329], [7.454, 4.567, 21.32], [0.47, 10.093, 19.137], [7.398, 3.524, 17.575], [3.885, 4.276, 15.949], [3.526, 1.046, 15.304], [0.7, 2.904, 14.844], [10.358, 9.371, 14.829], [2.212, 0.672, 19.475], [4.753, 3.971, 12.502], [5.677, 0.726, 19.293], [1.539, 7.348, 15.039], [6.228, 8.134, 9.744], [7.16, 4.791, 13.218], [3.869, 0.877, 17.506], [8.122, 4.888, 15.435], [4.028, 5.262, 14.253], [2.218, 1.236, 11.839], [7.472, 8.767, 17.736], [4.031, 7.683, 14.376], [5.713, 7.811, 15.918], [6.8, 10.019, 15.567]]}, "run_times": ["melt and quench of 2 cells with the learned potential PET-MAD, 64 runs (162 atoms): 3,182 to 5,678 s each on 4 vCPUs (AMD EPYC, Intel Xeon).", "r²SCAN relaxation, 128 runs (162 atoms): 132 to 921 s each on 16 vCPUs (AMD EPYC, Intel Xeon).", "HSE06 single point, 4 runs (162 atoms): 503 to 770 s each on 16 vCPUs (AMD EPYC)."]}